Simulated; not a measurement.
{"reaction": "Y(NEtMe)3 → Y(NHMe)(NEtMe)2 + C2H4", "what": "Loss of an alkene from NEtMe in tris(ethylmethylamido)yttrium, in the gas", "ligands": {"NEtMe": "ethylmethylamido", "NHMe": "methylamido"}, "about": "Each species is calculated as one uncharged molecule in vacuum, in its lowest form found, whatever its form in a real solid, liquid or vapour. Molecules are chosen to fill series, and some have never been made.", "series": ["Loss of an alkene from NEtMe in M(NEtMe)3, in the gas", "Loss of an alkene from X in YX3, in the gas"], "method": {"program": "The DFT code, in Gaussian basis sets, with all electrons and scalar relativity (X2C).", "structures": "Shapes, conformers and spins were searched with the learned potential OrbMol-v2. The lowest few of each spin were then relaxed in PBE0-D3(BJ), which also gave the harmonic vibrations. That used x2c-TZVPPall on C and H, and the energies' basis on other atoms.", "energies": "Single points on those structures, each with a search for lower electronic states, in x2c-TZVPPall (quadruple zeta from K on) with added diffuse functions, and with no counterpoise correction. Open shells are unrestricted, and so is a singlet where that lowers it. Each species has the spin that is lowest in ωB97M-V, which is the main method. ωB97M(2) is a double hybrid.", "CCSD(T)": "On restricted Hartree–Fock orbitals, in x2c-TZVPPall, plus MP2's change on going to x2c-QZVPPall with added diffuse functions. Hf to Hg instead have cc-pwCVTZ-PP and cc-pwCVQZ-PP, with core potentials. The valence is correlated, with any shells just under it, and the rest is frozen. It isn't extrapolated to a complete basis.", "thermal_terms": "An ideal gas at 1 bar, of rigid rotors with PBE0-D3(BJ)'s unscaled harmonic vibrations. The entropy of modes under about 100 cm⁻¹ is damped by Grimme's formula. Only one conformer counts, so entropies and free energies of floppy molecules are rough. All the methods share these terms, and the spin–orbit shift.", "charges_and_bond_orders": "Intrinsic charges and spin populations come from the DFT code's own form of intrinsic atomic orbitals, and bond orders are Wiberg–Mayer indices in similar orbitals.", "spin_orbit_coupling": "Its shift is that of self-consistent two-component PBE0, in a triple-zeta basis with spin–orbit core potentials on heavy atoms. A light degenerate radical has its first-order lowering instead, and a free F, Cl or Br atom has its hydride's shift plus that lowering (an atom's from the DFT code's built-in PBE atom)."}, "check_against_measurements": "This kind of step is unchecked, as the check had no such case. On 16 measured enthalpies of reductive elimination (of H2, CH4, SiH4 or a halogen, mostly from groups 13 and 14), ωB97M-V is off by a mean of 11 kJ/mol (3.7%), and passes the marks that were set beforehand.", "check_of_the_search": "Of 139 random reactions that were searched again, with 2.5 times the effort and other random starts, 0 of 263 species and 2 of 32 saddles came out over 4 kJ/mol lower. The largest fall in a barrier was 41 kJ/mol (13%). The reaction enthalpies moved by a mean of 0.1 kJ/mol (0.04%). That leaves out 1 whose repeat hadn't ended.", "products_less_reactants": {"enthalpy_at_298_K_kJ_per_mol": {"ωB97M-V": 82.5, "PBE0-D3(BJ)": 97.2, "r²SCAN-D4": 91.1, "ωB97M(2)": 84.9, "CCSD(T)": 79.8}, "agreement": "The 5 values agree on its sign. They span 17 kJ/mol, or 21% of ωB97M-V's.", "its_parts_kJ_per_mol": {"ωB97M-V electronic energy": 91.0, "spin–orbit shift": 0.0, "PBE0-D3(BJ) zero-point energy": -12.2, "heating to 298 K": 3.6}, "PBE0-D3(BJ)_entropy_at_298_K_J_per_mol_K": 184, "ωB97M-V_Gibbs_energy_at_1_bar_kJ_per_mol": {"298 K": 28, "500 K": -11, "700 K": -49}, "D3(BJ)_dispersion's_part_of_PBE0's_value_kJ_per_mol": 17.7}, "barrier": {"path": "One step, in the reactant's spin, in which a hydrogen moves from the alkyl group's second carbon to the ligand's donor atom, whose bond to that group breaks. No other mechanism was searched, and one may be faster.", "no_result": "In 32 tries the learned potential OrbMol-v2 found no saddle point that joins these reactants and products. That doesn't show that there is none."}, "species": [{"species": "Y(NEtMe)3", "name": "tris(ethylmethylamido)yttrium", "formula": "C9H24N3Y", "spin": "singlet", "starts_relaxed": {"by the learned potential": 48, "by DFT, until clearly higher": 2}, "in_PBE0-D3(BJ)": {"bonds_to_the_centre": [{"ligand": "NEtMe", "count": 3, "distances_Å": {"Y–N": 2.161}, "bond_order": 0.87, "relaxed_force_constant_N_per_m": 210, "ligand's_intrinsic_charge_e": -0.4}], "angles_degrees": {"N–Y–N": [112]}, "centre's_charge_e": {"intrinsic": 1.2, "Bader": 2.07}, "dipole_moment_D": 3.08, "highest_filled_level_eV": -5.25, "orbital_gap_eV": 4.15, "zero_point_energy_kJ_per_mol": 856.8, "entropy_at_298_K_J_per_mol_K": 599, "strongest_harmonic_infrared_bands_[cm⁻¹,km/mol]": [[1199, 225], [1245, 234], [2922, 294], [2935, 890], [2968, 175]], "atoms_Å": "Y 0.000 0.000 0.000; C -1.559 0.785 -2.575; C -1.970 -0.661 -2.344; N -1.229 -1.251 -1.264; C -1.487 -2.659 -1.143; H -1.733 1.406 -1.688; H -0.498 0.846 -2.854; H -2.122 1.239 -3.391; H -1.813 -1.223 -3.281; H -3.059 -0.696 -2.160; H -0.901 -3.092 -0.326; H -1.232 -3.214 -2.062; H -2.546 -2.878 -0.930; C 2.320 -1.980 -0.620; C 2.130 -2.121 0.881; N 1.181 -1.166 1.383; C 1.115 -1.178 2.819; H 1.383 -2.140 -1.168; H 3.038 -2.703 -1.007; H 2.714 -0.985 -0.869; H 1.824 -3.159 1.105; H 3.111 -1.993 1.372; H 2.088 -0.952 3.286; H 0.397 -0.435 3.179; H 0.795 -2.154 3.219; C 1.011 2.508 1.551; C -0.492 2.535 1.779; N -1.158 1.517 1.013; C -2.588 1.638 1.090; H 1.522 3.277 2.132; H 1.452 1.547 1.843; H 1.247 2.704 0.496; H -0.689 2.429 2.861; H -0.869 3.537 1.509; H -2.967 1.533 2.120; H -2.947 2.615 0.723; H -3.075 0.864 0.490"}}, {"species": "Y(NHMe)(NEtMe)2", "name": "bis(ethylmethylamido)(methylamido)yttrium", "formula": "C7H20N3Y", "spin": "singlet", "starts_relaxed": {"by the learned potential": 40, "by DFT, until clearly higher": 2}, "in_PBE0-D3(BJ)": {"bonds_to_the_centre": [{"ligand": "NHMe", "count": 1, "distances_Å": {"Y–N": 2.154}, "bond_order": 0.94, "relaxed_force_constant_N_per_m": 216, "ligand's_intrinsic_charge_e": -0.43}, {"ligand": "NEtMe", "count": 2, "distances_Å": {"Y–N": 2.168}, "bond_order": 0.84, "relaxed_force_constant_N_per_m": 206, "ligand's_intrinsic_charge_e": -0.42}], "angles_degrees": {"N–Y–N": [117, 119, 120]}, "centre's_charge_e": {"intrinsic": 1.26, "Bader": 2.09}, "dipole_moment_D": 1.25, "highest_filled_level_eV": -5.41, "orbital_gap_eV": 4.32, "zero_point_energy_kJ_per_mol": 710.4, "entropy_at_298_K_J_per_mol_K": 564, "strongest_harmonic_infrared_bands_[cm⁻¹,km/mol]": [[517, 117], [1054, 119], [2927, 221], [2941, 547], [2974, 227]], "atoms_Å": "Y 0.000 0.000 0.000; C 1.268 -2.522 -1.768; N 0.226 -1.565 -1.462; H 2.106 -2.402 -1.075; H 0.937 -3.564 -1.669; H 1.678 -2.410 -2.781; H -0.563 -1.728 -2.080; C 3.024 0.678 -0.409; C 2.914 0.467 1.091; N 1.545 0.287 1.493; C 1.401 0.299 2.923; H 2.642 -0.178 -0.979; H 4.059 0.817 -0.724; H 2.479 1.580 -0.715; H 3.547 -0.390 1.382; H 3.355 1.343 1.598; H 1.755 1.241 3.375; H 0.352 0.179 3.214; H 1.961 -0.515 3.412; C -3.154 -0.277 -1.410; C -3.235 0.625 -0.195; N -1.956 0.806 0.434; C -2.058 1.670 1.584; H -4.131 -0.399 -1.879; H -2.479 0.139 -2.165; H -2.792 -1.273 -1.136; H -3.661 1.597 -0.498; H -3.963 0.199 0.517; H -2.434 2.673 1.325; H -2.733 1.269 2.357; H -1.079 1.814 2.059"}}, {"species": "C2H4", "name": "ethylene", "formula": "C2H4", "smiles": "C=C", "spin": "singlet"}], "run_times": ["search over shapes, conformers and spins, with the learned potential OrbMol-v2, 3 runs (6 to 37 atoms): 14 to 401 s each on 4 vCPUs (AMD EPYC).", "PBE0-D3(BJ) relaxations and vibrations, in the DFT code, 2 runs (31 to 37 atoms): 514 to 690 s each on 16 vCPUs (AMD EPYC).", "single points in four functionals, with PBE0's charges and bond orders, in the DFT code, 2 runs (31 to 37 atoms): 183 to 291 s each on 16 vCPUs (AMD EPYC).", "PBE0-D3(BJ) relaxations and vibrations, in the DFT code (6 atoms): 10 s on 4 vCPUs (AMD EPYC).", "single points in four functionals, with PBE0's charges and bond orders, in the DFT code (6 atoms): 17 s on 4 vCPUs (AMD EPYC).", "PBE0 single points without and with spin–orbit coupling, in the DFT code (37 atoms): 43 s on 16 vCPUs (AMD EPYC).", "CCSD(T) in a triple-zeta basis, and MP2 in a quadruple-zeta one, in the DFT code, 2 runs (31 to 37 atoms): 61 to 76 s each on one H200.", "PBE0 single points without and with spin–orbit coupling, in the DFT code (31 atoms): 37 s on 8 vCPUs (AMD EPYC).", "PBE0 single points without and with spin–orbit coupling, in the DFT code (6 atoms): 3 s on 4 vCPUs (AMD EPYC).", "CCSD(T) in a triple-zeta basis, and MP2 in a quadruple-zeta one, in the DFT code (6 atoms): 5 s on 4 vCPUs (AMD EPYC).", "search for the saddle point, with the learned potential OrbMol-v2 (37 atoms): 1,683 s on 4 vCPUs (AMD EPYC)."]}